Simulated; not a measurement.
{"formula": "ScAlO3", "space_group": "Pnma", "property": "relaxed structure and ground state", "method": {"name": "PBEsol", "program": "dft", "in_general": "The crystal is relaxed with density functional theory in a plane-wave PAW code, using PBEsol, a GGA functional, with spin. DFT starts from a learned potential's guess (PET-MAD or PET-OMat) where that lies near the starting structure, and from the starting structure too where the guess goes far. A few collinear magnetic orders are tried wherever a moment survives, and the relaxation keeps the starting symmetry unless such an order lowers it. All this is at 0 K, for perfectly ordered crystals, without zero-point energy, spin–orbit coupling, a Hubbard U or long-range dispersion forces."}, "values": {"volume_Å3_per_atom": 9.25, "density_g_per_cm3": 4.3, "formation_energy_eV_per_atom": -3.359, "band_gap_eV": 4.67, "least_direct_gap_eV": 4.85, "magnetic_order": "none"}, "structure": {"cell": {"a": 5.22, "b": 7.209, "c": 4.918}, "sites": [["Sc", "4c", 0.0703, 0.25, 0.4775], ["Al", "4a", 0, 0, 0], ["O", "4c", 0.4542, 0.25, 0.623], ["O", "8d", 0.1943, 0.5628, 0.6908]], "relaxed_in": "PBEsol", "starting_structure": "a measured one from the Crystallography Open Database", "before_relaxation": {"space_group": "Pnma", "cell": {"a": 5.231, "b": 7.2, "c": 4.936}, "sites": [["Sc", "4c", 0.0701, 0.25, 0.4794], ["Al", "4a", 0, 0, 0], ["O", "4c", 0.455, 0.25, 0.6201], ["O", "8d", 0.1941, 0.5611, 0.6909]]}}, "measured": ["Measured at 293 K: a = 5.231 Å, b = 7.200 Å and c = 4.936 Å (Yamanaka et al., Journal of Mineralogical and Petrological Sciences 95, 182, 2000; COD 1544886). The relaxed volume is 0.5% smaller. In the measured cell, the relaxed fractional coordinates put every atom within 0.02 Å of its measured place."], "notes_on_the_results": {"notes": ["Relaxed ScAlO₃: space group Pnma, 20 atoms in the primitive cell, 9.25 Å³ per atom, 4.30 g/cm³", "Neighbours: Sc has 8 O at 2.06 to 2.57 Å [1 more O at 3.01 Å]. Al has 6 O (2 at 1.88, 2 at 1.91 and 2 at 1.92 Å) [AlO₆ octahedron]. O1 has 2 Al at 1.92 Å and 2 Sc at 2.06 and 2.13 Å. O2 has 2 Al at 1.88 and 1.91 Å (142° apart) and 3 Sc (1 at 2.10, 1 at 2.31 and 1 at 2.57 Å). The shortest Sc–Al distance is 2.88 Å, Sc–Sc 3.44 Å and Al–Al 3.59 Å.", "Formation energy: −3.359 eV per atom, from hcp Sc (space group P6_3/mmc), fcc Al (space group Fm-3m) and O₂ molecules.", "Magnetism: no moments survive from a start with parallel spins.", "Band gap (PBEsol): 4.67 eV, indirect, from Γ to a point near k = (0, 0, 0.43). The least direct gap is 4.85 eV, at Γ. Here k is in the reciprocal axes of the conventional cell."]}, "run_times": {"this_calculation": ["PBEsol single point, 2 runs (20 atoms): 7 s (216 k-points) and 10 s (72 k-points, spin-polarised) on 4 vCPUs (AMD EPYC).", "PBEsol relaxation (20 atoms, 72 k-points, 7 steps): 24 s on 4 vCPUs (AMD EPYC).", "PBEsol single point with band energies, 2 runs (20 atoms, 72 k-points): 6 s (bands at 30 k-points) and 12 s (bands at 90 k-points) on 4 vCPUs (AMD EPYC).", "Together these used 3.9 vCPU-minutes."]}}